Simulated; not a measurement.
{"material": "amorphous SiO₂/largely crystalline HfO₂ with an oxide layer of 75% Nb and 25% Dy", "family": "dipole layers between amorphous silica and largely crystalline hafnia", "design": {"dopant": "Dy", "codopant": "Nb", "share": 75}, "added_cations_1e14_per_cm2": {"Dy": 1.81, "Nb": 5.44}, "method": "Learned potentials made this structure. NEP89 quenched the two films, and PET-MAD relaxed them, and then, with every mass set to 25 u, melted the middle of the stack at 5000 K, held it at 3200 K for 4.5 ps, cooled it to 1400 K in 9 ps and then to 100 K, and relaxed it. r²SCAN in our DFT code at 500 eV (PAW, Γ point, dipole correction) then relaxed it for up to 12 steps, towards 0.12 eV/Å. Atoms tagged 0 stayed where the potentials put them, and those tagged 2 moved as one body. The undoped stacks' and crystalline oxides' values were calculated beforehand in our DFT code, with the same PAW files. A threshold shift is the vacuum step of a blank, which is the same stack with a layer of HfO₂, less this stack's. The learned potential is poor for open 4f shells, so it melted Y in place of Dy, and only the DFT relaxation tells the two apart. There Dy is trivalent, with its 4f electrons held in the core, so their levels are left out of the gap.", "check_against_measurements": "This method missed its check: for six elements, differences between mean shifts were 0.32 V off, where 0.25 was allowed and predicting no change gives 0.44. That supports a large change's direction, and not its size. The other quantities are unchecked. Measured with Dy alone, in other stacks: about −0.25 V from a 1 nm cap, of which an unknown share reached the interface (Van Elshocht et al., Journal of Vacuum Science and Technology B 27, 209, 2009). No measured shift was compared for Nb.", "limits": "There is no silicon channel, gate metal or fixed charge, and the layer was put at the interface by hand. The potentials have no explicit long-range electrostatics. PET-MAD's energies favour large dipoles more than r²SCAN's do, so it probably exaggerates differences between layers. The slab's free faces can set its gap. The melt's height is fixed by an assumed volume for each oxide, which the added thickness mostly repeats.", "note": "This is one small glass. Its step scatters from glass to glass by 0.6 to 1.2 V, depending on the layer, so only the mean of many is a prediction. A state's shares are as our DFT code divides it among the atoms, and another division would give other shares.", "caution": "Some of these results are doubtful; see the notes after them.", "zero_of_the_shifts": "The blank only adds HfO₂ to HfO₂, which should shift nothing, yet its vacuum step lies 0.26 ± 0.05 V from that of the stack with no layer, for an unknown cause. So the zero of these shifts is unsure by about that much, and those from the blank were mostly more negative than the measured ones. This layer's mean shift is negative from the blank and positive from the stack with no layer, so the calculation doesn't show which way it moves a threshold.", "threshold_shift_of_all_cells_V": {"mean": -0.151, "standard_error": 0.07, "cells": 128, "mean_from_the_stack_with_no_layer": 0.113}, "r2SCAN": {"vacuum_step_hafnia_less_silica_eV": -1.577, "slab_gap_eV": 3.331, "highest_filled_state_shares": {"O": 0.95, "Si": 0.03, "Hf": 0.01, "Dy": 0.02, "Nb": 0.0}, "lowest_empty_state_shares": {"O": 0.32, "Si": 0.0, "Hf": 0.06, "Dy": 0.0, "Nb": 0.62}, "threshold_shift_V": -0.214, "largest_force_left_eV_per_angstrom": 0.111, "dopants": {"Dy": {"effective_coordination_number": 5.81, "oxygen_bond_angstrom": 2.278, "share_of_its_oxygens_on_Si": 0.4, "share_of_its_oxygens_on_Hf": 0.5}, "Nb": {"effective_coordination_number": 4.29, "oxygen_bond_angstrom": 1.902, "share_of_its_oxygens_on_Si": 0.16, "share_of_its_oxygens_on_Hf": 0.64}}, "Si_O_Si_bridges": 42, "oxygens_on_one_Si": 13, "O_O_bonds": 0}, "structure_from_the_learned_potentials": {"cell_angstrom": [10.5, 10.5, 30.0], "elements": "O O Si O Si O Si O O O O Si O Si O O Si O O O O O O Si O O O O Si O O O Si Si Si O O Si O O Si O Si O O Si Si O O Si O Si Si O Si Si O O O O O O O O O O O Si O O Si Si Hf O O Hf O Hf Hf O O O O O O Hf O Hf O O O O O Hf Hf O Hf Hf O O Hf Hf O O Hf Hf Hf O O Hf O Hf O O O O O O Hf Hf O O O Hf O Hf O O O O O O O O O O O O Hf O O O Hf Hf O O O O O Dy O O Nb Nb O O O Nb O O Nb O Dy O O Nb O Nb O O", "tags": "11100011000100101010111111001111011110100100110001010000101110011011010122222211221222221121222212211121121121211122221212121121112111112112112111111111111111111111111111", "positions_angstrom": [[5.346, 1.914, 9.224], [3.599, 6.669, 9.451], [0.498, 6.309, 11.074], [10.055, 2.446, 9.138], [4.059, 4.326, 6.188], [10.076, 6.903, 7.979], [2.597, 6.172, 13.49], [7.654, 1.36, 12.441], [9.13, 8.247, 6.101], [6.52, 6.773, 7.942], [8.006, 0.011, 6.033], [4.041, 8.16, 10.049], [5.602, 4.932, 6.122], [1.937, 6.441, 5.88], [1.143, 7.338, 9.943], [5.473, 0.71, 6.77], [4.449, 5.069, 19.494], [7.048, 4.171, 8.174], [7.246, 6.818, 12.017], [9.766, 10.467, 7.886], [8.983, 0.44, 10.352], [5.673, 7.904, 10.168], [4.009, 9.657, 9.357], [4.032, 0.884, 9.387], [4.845, 4.444, 9.821], [9.83, 7.142, 11.789], [3.003, 5.303, 5.342], [2.064, 6.485, 7.505], [8.852, 0.36, 11.963], [9.356, 5.328, 15.192], [2.057, 4.212, 9.608], [4.147, 5.792, 12.962], [3.913, 1.186, 6.614], [8.418, 7.835, 11.489], [6.081, 3.417, 9.411], [5.115, 2.481, 12.434], [1.634, 5.99, 12.182], [9.46, 9.825, 6.396], [7.003, 3.284, 10.744], [7.665, 1.368, 8.227], [1.809, 9.397, 6.137], [8.159, 7.928, 9.87], [6.841, 5.403, 7.119], [6.835, 9.361, 8.146], [8.415, 9.298, 12.207], [0.553, 3.538, 10.004], [6.793, 7.977, 9.001], [0.389, 10.054, 5.612], [3.007, 0.001, 5.905], [3.878, 1.37, 12.363], [3.948, 2.685, 5.896], [3.439, 5.007, 9.182], [1.074, 7.456, 8.34], [0.328, 6.162, 5.575], [9.141, 1.09, 8.902], [9.542, 6.713, 6.453], [4.483, 0.034, 12.928], [3.537, 4.511, 7.668], [3.396, 1.251, 10.79], [2.685, 1.491, 19.098], [10.335, 4.966, 10.394], [3.166, 1.264, 8.06], [1.465, 8.93, 7.7], [0.834, 2.666, 11.288], [3.805, 8.11, 11.64], [2.218, 7.992, 5.375], [10.287, 0.731, 12.658], [6.726, 2.7, 12.267], [8.254, 5.712, 6.34], [2.438, 1.749, 13.055], [6.946, 0.243, 7.276], [0.853, 2.005, 12.748], [9.744, 8.81, 24.221], [2.74, 2.313, 22.652], [7.989, 4.717, 24.648], [7.992, 0.902, 23.132], [9.738, 2.315, 22.649], [4.491, 0.902, 23.136], [2.684, 2.784, 20.605], [4.481, 0.631, 17.583], [2.74, 7.56, 22.636], [0.992, 9.954, 24.653], [4.487, 5.809, 17.947], [7.995, 9.959, 24.654], [9.742, 5.033, 22.833], [6.242, 8.811, 24.225], [6.24, 10.287, 22.843], [0.994, 6.148, 23.116], [7.958, 3.823, 20.899], [7.074, 2.0, 18.822], [4.488, 9.958, 24.658], [7.998, 9.024, 20.812], [9.747, 7.561, 22.633], [2.742, 3.566, 24.234], [6.241, 3.569, 24.229], [7.99, 2.273, 24.605], [0.931, 5.261, 19.21], [9.74, 3.567, 24.231], [9.743, 10.287, 22.837], [4.519, 7.965, 16.369], [0.889, 0.049, 19.345], [7.926, 5.274, 19.31], [4.493, 2.271, 24.609], [2.87, 4.432, 19.255], [6.274, 8.006, 20.532], [0.992, 0.902, 23.131], [8.065, 0.022, 19.342], [0.895, 6.442, 20.953], [0.992, 7.512, 24.591], [9.69, 2.717, 20.59], [0.992, 4.711, 24.649], [6.003, 6.796, 16.946], [1.089, 0.371, 17.363], [6.161, 9.742, 19.177], [6.242, 5.034, 22.828], [7.995, 7.518, 24.587], [6.237, 2.313, 22.649], [2.744, 5.031, 22.835], [2.637, 7.857, 20.449], [7.992, 6.151, 23.114], [4.65, 1.18, 20.839], [4.493, 4.715, 24.65], [8.03, 6.495, 20.985], [2.742, 8.809, 24.224], [7.263, 3.783, 13.387], [9.735, 7.895, 20.516], [0.988, 2.268, 24.606], [4.425, 6.337, 20.642], [9.733, 9.376, 19.065], [0.94, 1.249, 21.016], [6.244, 7.564, 22.635], [4.435, 8.899, 20.724], [0.954, 3.776, 20.733], [9.689, 1.437, 19.035], [6.168, 5.635, 15.219], [2.08, 6.96, 18.763], [4.495, 7.518, 24.587], [9.615, 6.673, 18.786], [6.294, 2.761, 20.577], [2.742, 10.286, 22.84], [6.708, 7.049, 18.858], [4.467, 3.738, 20.837], [4.492, 6.15, 23.114], [0.72, 3.928, 15.547], [2.131, 5.242, 14.738], [9.8, 2.784, 16.47], [7.94, 7.665, 16.44], [0.782, 5.282, 17.143], [0.982, 8.995, 20.801], [2.506, 6.804, 16.572], [5.717, 8.106, 13.732], [7.076, 2.81, 15.951], [7.562, 4.474, 15.166], [2.65, 1.21, 16.898], [8.2, 0.297, 17.165], [2.636, 7.606, 14.236], [0.391, 7.742, 16.283], [5.379, 7.105, 12.359], [9.632, 4.149, 19.088], [7.766, 5.147, 17.222], [9.485, 6.723, 16.712], [0.306, 3.028, 13.843], [4.0, 9.252, 14.538], [7.974, 1.211, 21.034], [2.872, 0.325, 15.366], [8.283, 2.075, 17.237], [2.741, 9.476, 19.06], [4.353, 10.484, 19.336], [6.033, 4.455, 19.324], [2.248, 2.938, 16.37]]}, "structure_after_r2SCAN": {"cell_angstrom": [10.5, 10.5, 30.0], "elements": "O O Si O Si O Si O O O O Si O Si O O Si O O O O O O Si O O O O Si O O O Si Si Si O O Si O O Si O Si O O Si Si O O Si O Si Si O Si Si O O O O O O O O O O O Si O O Si Si Hf O O Hf O Hf Hf O O O O O O Hf O Hf O O O O O Hf Hf O Hf Hf O O Hf Hf O O Hf Hf Hf O O Hf O Hf O O O O O O Hf Hf O O O Hf O Hf O O O O O O O O O O O O Hf O O O Hf Hf O O O O O Dy O O Nb Nb O O O Nb O O Nb O Dy O O Nb O Nb O O", "tags": "11100011000100101010111111001111011110100100110001010000101110011011010122222211221222221121222212211121121121211122221212121121112111112112112111111111111111111111111111", "positions_angstrom": [[5.317, 1.885, 9.243], [3.543, 6.647, 9.491], [0.355, 6.3, 11.042], [10.055, 2.446, 9.138], [4.059, 4.326, 6.188], [10.076, 6.903, 7.979], [2.277, 6.16, 13.556], [7.632, 1.296, 12.411], [9.13, 8.247, 6.101], [6.52, 6.773, 7.942], [8.006, 0.011, 6.033], [4.044, 8.133, 10.06], [5.602, 4.932, 6.122], [1.937, 6.441, 5.88], [1.052, 7.339, 9.955], [5.473, 0.71, 6.77], [3.709, 4.966, 19.358], [7.048, 4.171, 8.174], [7.028, 6.929, 12.204], [9.766, 10.467, 7.886], [8.956, 0.4, 10.328], [5.648, 7.914, 10.122], [3.956, 9.627, 9.353], [4.004, 0.843, 9.399], [4.828, 4.416, 9.818], [9.653, 7.023, 11.822], [3.003, 5.303, 5.342], [2.064, 6.485, 7.505], [8.838, 0.306, 11.934], [8.828, 5.398, 15.118], [2.034, 4.2, 9.593], [3.849, 5.793, 13.13], [3.913, 1.186, 6.614], [8.266, 7.79, 11.564], [6.062, 3.395, 9.398], [5.079, 2.359, 12.383], [1.455, 5.957, 12.172], [9.46, 9.825, 6.396], [6.979, 3.237, 10.734], [7.665, 1.368, 8.227], [1.809, 9.397, 6.137], [8.105, 7.862, 9.933], [6.841, 5.403, 7.119], [6.835, 9.361, 8.146], [8.372, 9.271, 12.226], [0.531, 3.545, 9.981], [6.793, 7.977, 9.001], [0.389, 10.054, 5.612], [3.007, 0.001, 5.905], [3.787, 1.327, 12.4], [3.948, 2.685, 5.896], [3.422, 4.994, 9.189], [1.074, 7.456, 8.34], [0.328, 6.162, 5.575], [9.141, 1.09, 8.902], [9.542, 6.713, 6.453], [4.255, 0.024, 13.153], [3.537, 4.511, 7.668], [3.362, 1.144, 10.82], [1.913, 1.345, 18.955], [10.266, 4.952, 10.316], [3.166, 1.264, 8.06], [1.465, 8.93, 7.7], [0.799, 2.688, 11.275], [3.773, 8.107, 11.66], [2.218, 7.992, 5.375], [10.292, 0.662, 12.586], [6.677, 2.6, 12.221], [8.254, 5.712, 6.34], [2.374, 1.851, 13.047], [6.946, 0.243, 7.276], [0.784, 1.983, 12.708], [8.942, 8.703, 24.114], [1.938, 2.206, 22.545], [7.187, 4.61, 24.541], [7.19, 0.796, 23.026], [8.936, 2.208, 22.542], [3.689, 0.796, 23.029], [1.958, 2.654, 20.478], [3.565, 0.31, 17.33], [1.938, 7.454, 22.529], [0.19, 9.848, 24.546], [3.788, 5.649, 17.793], [7.193, 9.852, 24.547], [8.94, 4.927, 22.726], [5.44, 8.705, 24.118], [5.438, 10.181, 22.736], [0.191, 6.042, 23.009], [7.204, 3.704, 20.792], [6.253, 1.886, 18.698], [3.686, 9.852, 24.551], [7.161, 8.928, 20.701], [8.945, 7.454, 22.526], [1.94, 3.459, 24.127], [5.439, 3.463, 24.122], [7.187, 2.166, 24.498], [0.2, 5.146, 19.15], [8.938, 3.46, 24.124], [8.941, 10.181, 22.73], [3.945, 7.89, 16.465], [0.061, -0.071, 19.229], [7.203, 5.165, 19.238], [3.691, 2.164, 24.502], [2.143, 4.296, 19.141], [5.456, 7.891, 20.412], [0.19, 0.795, 23.024], [7.226, -0.081, 19.221], [0.116, 6.341, 20.876], [0.189, 7.406, 24.484], [8.942, 2.6, 20.48], [0.19, 4.604, 24.542], [5.416, 6.654, 16.826], [0.218, 0.236, 17.241], [5.334, 9.632, 19.04], [5.44, 4.928, 22.721], [7.192, 7.412, 24.48], [5.435, 2.207, 22.542], [1.941, 4.924, 22.728], [1.83, 7.765, 20.379], [7.19, 6.045, 23.007], [3.829, 1.08, 20.685], [3.691, 4.608, 24.543], [7.247, 6.398, 20.9], [1.939, 8.703, 24.117], [7.114, 3.66, 13.396], [8.913, 7.809, 20.433], [0.185, 2.161, 24.499], [3.68, 6.245, 20.508], [8.896, 9.278, 18.965], [0.13, 1.132, 20.89], [5.442, 7.457, 22.528], [3.62, 8.828, 20.604], [0.222, 3.646, 20.636], [8.875, 1.354, 18.887], [5.775, 5.561, 15.064], [1.4, 6.807, 18.729], [3.693, 7.411, 24.48], [8.917, 6.562, 18.755], [5.524, 2.66, 20.476], [1.939, 10.179, 22.733], [5.982, 6.928, 18.769], [3.711, 3.644, 20.755], [3.69, 6.043, 23.007], [0.052, 3.972, 15.422], [1.626, 5.251, 14.768], [8.803, 2.965, 16.097], [7.32, 7.58, 16.464], [0.095, 5.227, 17.099], [0.161, 8.896, 20.694], [1.938, 6.729, 16.573], [5.323, 8.12, 14.011], [6.236, 2.755, 15.942], [7.117, 4.318, 15.182], [1.764, 1.05, 16.72], [7.396, 0.242, 17.009], [2.291, 7.608, 14.282], [-0.175, 7.726, 16.32], [5.145, 7.112, 12.618], [8.904, 4.024, 18.994], [7.136, 5.032, 17.179], [8.916, 6.696, 16.67], [0.084, 2.959, 13.762], [3.556, 9.338, 14.769], [7.178, 1.102, 20.914], [1.919, 0.212, 15.146], [7.495, 2.006, 17.134], [1.901, 9.34, 18.946], [3.512, 10.351, 19.182], [5.296, 4.354, 19.236], [1.365, 2.828, 16.391]]}, "notes_on_the_results": {"known_limit": "Where our DFT code holds a lanthanide's 4f shell in the core, it uses pslibrary's PAW files with an added f projector. That projector was set by agreement with VASP, so a repeat in VASP isn't wholly independent. "}, "run_times": ["melt and quench of 2 cells with the learned potential PET-MAD, 64 runs (170 atoms): 2,602 to 6,623 s each on 4 vCPUs (AMD EPYC, Intel Xeon).", "r²SCAN relaxation in our DFT code, 128 runs (170 atoms): 112 to 731 s each on 16 vCPUs (AMD EPYC, Intel Xeon).", "HSE06 single point in our DFT code, 4 runs (170 atoms): 587 to 910 s each on 16 vCPUs (AMD EPYC, Intel Xeon)."]}